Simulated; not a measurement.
{"formula": "Hf4C2BiP", "space_group": "P-6m2", "property": "optical response and colour of a metal", "method": {"name": "r²SCAN", "program": "dft", "known_error": "In our tests on 21 metals, its reflectance near 633 nm missed the measured one by 4 percentage points in the median, but by 19 to 28 in copper, TiN and AuAl₂, and in an earlier test by 38 in VN."}, "notes": ["The spectrum is that of independent particles, without local fields or spin–orbit coupling. The free electrons' damping isn't calculated, but taken as 0.1 eV. The transitions between bands are smeared by 0.1 eV, and their lifetimes, which would smooth peaks and dips, are left out.", "A reflectance is a flat surface's at normal incidence, and the colour is that of its mirror reflection in daylight. They and ε are means over polarisations. The film is free-standing and has that mean ε, and the sunlight is AM1.5G. The sphere is far smaller than the wavelength, and a value for a range is a mean over photon energy. The dip is the lowest clear local minimum from 390 to 750 nm, and its place is only rough.", "The lowest plasmon is taken as the first energy at which ε₁ rises through zero with an ε₂ under 2, or under 5 if that zero is sharp. The strongest peak of energy loss can lie far higher. Over 8 eV ε₁ often grazes zero, so the plasmon can be many eV wide, and another zero could have counted. Its energy hasn't been tested against measurement."], "structure": {"cell": {"a": 3.414, "c": 13.181}, "sites": [["Hf", "2g", 0, 0, 0.3672], ["Hf", "2h", "1/3", "2/3", 0.1832], ["C", "2i", "2/3", "1/3", 0.2713], ["Bi", "1a", 0, 0, 0], ["P", "1d", "1/3", "2/3", 0.5]], "relaxed_in": "r²SCAN", "starting_structure": "a calculated one from the Open Quantum Materials Database"}, "values": {"unscreened_plasma_energy_of_free_electrons_eV": 3.92, "least_unscreened_plasma_energy_over_polarisations_eV": 1.64, "polarisation_of_plasmon_and_onset": "across c", "lowest_plasmon_eV": 19.63, "interband_onset_eV": null, "reflectance_percent": {"450 nm": 47, "550 nm": 57, "633 nm": 56, "650 nm": 57}, "permittivity_at_633_nm": {"ε1": -2.8, "ε2": 16}, "dip_in_reflectance": {"wavelength_nm": 400, "reflectance_percent": 35}, "interband_ε2": {"0.5 eV": 41, "0.75 eV": 34, "1 eV": 44, "1.25 eV": 39, "1.5 eV": 30, "2 eV": 16, "3 eV": 9.0, "5 eV": 11}, "plasmonic_quality_−ε1/ε2_at_633_nm": 0.17, "colour_CIELAB": {"L*": 80, "a*": -4, "b*": 10, "C*": 10}, "sunlight_absorbed_by_an_opaque_piece_percent": 42, "daylight_through_a_10_nm_film_percent": 29, "width_of_hyperbolic_range_eV": 0.0, "absorption_of_a_small_sphere_in_water_um2_per_um3": {"400 to 700 nm": 19, "700 to 1350 nm": 4.1}, "mean_interband_ε2_from_800_to_2500_nm": 38}, "ground_state": {"method": "r²SCAN", "program": "dft", "energy_above_hull_meV_per_atom": 55, "magnetic_order": "none"}, "notes_on_the_results": {"notes": ["The free electrons' plasma energy is 3.92 eV (4.7 across c and 1.6 along c). The plasmon is given for light polarised across c, where the crystal conducts best. That polarisation's ε₁ first rises through zero at 0.70 eV, but with an ε₂ of 40 that is too damped to count as a plasmon. The lowest zero that is sharp, or has little loss, is the plasmon at 19.63 eV.", "Up to 8 eV, the mean ε₂ of the transitions between bands has local peaks of 45 at 0.4 eV, 44 at 1.0 eV and 15 at 4.0 eV. For light polarised across c, the ε₂ of the transitions between bands is already over 1 at 0.3 eV, the lowest energy that is looked at, so no onset is given. A clear window, in which it stays under 1 just above the plasmon, is looked for only where the plasmon lies under 5 eV.", "At 633 nm, by axis, ε is −8.9 + 17i across c and 9.5 + 14i along c. Depending on the polarisation, it reflects 63% across c and 43% along c, a contrast of 21 points by the unrounded values.", "Between 0.5 and 5 eV, a small sphere of it in water absorbs with its most prominent peak at 2.84 eV, where its cross-section for each volume is 31 μm² per μm³ and ε is −0.84 + 6.8i for the polarisation that absorbs most. By 5 eV that cross-section has risen further, to 48. The sphere's plasmon needs ε₁ near −3.5 and a small ε₂.", "From 1.10 eV to 2.89 eV, ε₁ is negative for one polarisation and positive for another, and that is the widest of several such stretches. But to count as hyperbolic it has to be larger in size than ε₂ in both, and no such range is 0.05 eV wide. Within that stretch it comes nearest at 2.28 eV, where ε is −7.8 + 14i across c and 11 + 19i along c."]}, "run_times": {"this_property": ["r²SCAN single point with independent-particle optics (8 atoms, 676 k-points, 128 bands, k·p interpolation between the k-points): 1.7 min on 4 vCPUs (AMD EPYC)."]}}